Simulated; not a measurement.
{"formula": "Sr2YPt9", "space_group": "R-3m", "property": "orbital make-up of the electronic states", "method": {"name": "r²SCAN, with Löwdin's projections of the states", "program": "our DFT code", "known_error": "In our tests on 61 crystals, our DFT code and VASP agreed within 0.05 eV on a centre and 1 point on a share nine times in ten, but another choice of orbitals often changes a share by 10 to 60% of itself, and typically moves a centre by 0.1 eV, or by 0.3 for an early metal's d and 0.7 for a metal's p."}, "notes": ["Our DFT code projects the states on free atoms' orbitals, made orthogonal by Löwdin's method, and our own script averages over energy, so counts and shares are approximate.", "A shell's centre is the mean energy of the middle 80% of its filled states, over all its element's atoms, and its marks are the means around their 10% and 90% points. Its count includes its share of the bonds, so a formally empty shell has one too.", "Energies are from the Fermi level, and states are counted down to −12 eV, or −17 for Y 4d. A shell may have gaps between its marks, so its centre is a mean and needn't be a level. Weight in a distant band can pull a mark far out, and the centre too.", "Densities of states are of both spins, and are converged to about 5%, except beside narrow peaks and in dips. Those at the Fermi level are averaged over about 0.1 eV, so beside a steep edge they take in its tail.", "The rest of the states lies in shells that aren't named, such as most elements' outer s, or in no orbital, as between the atoms. Most metals' empty p shells aren't projected on, so their neighbours' counts and shares take in part of that weight.", "The empty d shell of Sr is projected on for the shares, and not for the counts.", "The d shells of Sr and Y are wide enough to take in part of the neighbours' states, so their weight in the filled states and at the Fermi level can be too high.", "These states are calculated without spin–orbit coupling, which would split Pt 5d."], "values": {"filled_shells": {"Y 4d": {"electrons_per_atom": 1.8, "centre_eV": -3.25, "lower_mark_eV": -6.0, "upper_mark_eV": -0.8}, "Pt 5d": {"electrons_per_atom": 9.1, "centre_eV": -3.31, "lower_mark_eV": -5.5, "upper_mark_eV": -1.2}}, "states_at_the_fermi_level_per_eV_per_atom": 0.61, "mean_states_per_eV_per_atom_in_ranges_from_the_fermi_level": {"−1.5 to 0 eV": 0.79, "−0.3 to 0 eV": 0.61, "0 to 0.3 eV": 0.66, "0 to 1.5 eV": 0.46}, "shares_at_the_fermi_level_percent": {"Pt 5d": 75, "Sr 4d": 5, "Y 4d": 4, "the rest": 16}, "states_at_the_fermi_level_per_eV_per_atom_of_its_element": {"Sr 4d": 0.17, "Y 4d": 0.31, "Pt 5d": 0.61}}, "structure": {"cell": {"a": 5.4, "c": 26.991}, "sites": [["Sr", "6c", 0, 0, 0.1417], ["Y", "3a", 0, 0, 0], ["Pt", "3b", 0, 0, 0.5], ["Pt", "6c", 0, 0, 0.3325], ["Pt", "18h", 0.166, 0.834, 0.2509]], "relaxed_in": "r²SCAN", "starting_structure": "a calculated one from the Alexandria database"}, "ground_state": {"method": "r²SCAN", "program": "our DFT code", "energy_above_hull_meV_per_atom": 51, "magnetic_order": "none"}, "notes_on_the_results": {"notes": ["Within 1.5 eV of the Fermi level the density of states, per eV and atom and averaged over about 0.1 eV, is highest (1.63) at the lower end of that range. Within 1.5 eV of the Fermi level it is lowest (0.26) at +0.80 eV."]}, "run_times": {"this_property": ["Our DFT code, r²SCAN single point with density of states, 2 runs (12 atoms, 8×8×8 k-mesh, 14×14×14 k-mesh for the density of states): 67 to 70 s each on 16 vCPUs (Intel Xeon).", "Of these, the runs added for the analysis of the shells (methods run: r²SCAN) used 19 vCPU-minutes.", "Of these, the runs added for the analysis of the Fermi level (methods run: r²SCAN) used 18 vCPU-minutes.", "A calculation may also rest on runs that weren't added for it."]}}